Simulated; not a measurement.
{"formula": "AuI", "space_group": "P4_2/ncm", "property": "Seebeck coefficient against doping and temperature", "of": {"carriers": "electrons"}, "method": {"name": "Boltzmann equation at a constant relaxation time, on HSE06's bands with spin–orbit coupling, as our own script fitted them to its levels and r²SCAN's", "program": "The DFT code and BoltzTraP2 26.3.1", "known_error": "In our only tests with gaps over 1 eV in r²SCAN, on three oxides and TiCoSb, whose gaps reach 2.2 eV, it fell short of all 14 measured coefficients, typically by a third. Our checks add no k-points between the lines that a note describes, so a value can occasionally be off by several times what they show, above all where many bands cross near an edge, as in a supercell."}, "notes": ["Each mass is that of one parabolic band with as many electrons and the same conductivity or Seebeck coefficient.", "The values without an axis are for grains of all orientations side by side.", "While one sign of carrier conducts, the coefficient depends on how the relaxation time changes with energy, and not on its length. The second set of values has scattering in proportion to the density of states, which in doped crystals missed measurements by more, nearly always falling short, and sometimes had the wrong sign.", "The highest power factor is sought among the dopings of 10¹⁷ to 10²¹ per cm³ that give the coefficient the carriers' own sign, and leave the Fermi level within 0.5 eV of the gap.", "Doping only moves the Fermi level in the static crystal's bands, which is crude at 10²¹ per cm³. Phonon drag and polarons are left out, and whether the crystal can be so doped or so heated isn't calculated.", "The remaining notes are on the crystal's structure and ground state.", "In our tests on compounds of Rh, Ir, Pd, Pt or Au with oxygen or a halogen, the gap in r²SCAN+rVV10 was typically 30 to 50% narrower than HSE06's, which may itself be too wide.", "With spin–orbit coupling a gap in r²SCAN+rVV10 is usually too narrow, so it needn't be nearer the real one than the gap without."], "values": {"net_doping_per_cm3": [1e+18, 1e+19, 1e+20, 1e+21], "seebeck_coefficient_microvolt_per_K": {"300 K": [-572, -375, -189, -60], "600 K": [-670, -472, -278, -112], "900 K": [-724, -526, -330, -149]}, "seebeck_coefficient_with_scattering_by_density_of_states_microvolt_per_K": {"300 K": [-515, -318, -138, -36], "600 K": [-609, -411, -219, -68], "900 K": [-665, -467, -272, -100]}, "seebeck_coefficient_by_axis_microvolt_per_K": {"a": {"300 K": [-571, -375, -191, -62], "600 K": [-674, -476, -283, -115], "900 K": [-729, -531, -334, -152]}, "c": {"300 K": [-573, -375, -186, -57], "600 K": [-662, -464, -270, -107], "900 K": [-716, -518, -322, -142]}}, "conductivity_over_relaxation_time_1e18_per_ohm_m_s": {"300 K": [0.046, 0.45, 4.5, 38], "600 K": [0.042, 0.41, 4.1, 37], "900 K": [0.038, 0.38, 3.7, 34]}, "conductivity_over_relaxation_time_by_axis_1e18_per_ohm_m_s": {"a": {"300 K": [0.041, 0.41, 4.0, 37], "600 K": [0.038, 0.38, 3.8, 35], "900 K": [0.036, 0.36, 3.6, 33]}, "c": {"300 K": [0.054, 0.54, 5.3, 41], "600 K": [0.048, 0.48, 4.7, 39], "900 K": [0.042, 0.42, 4.1, 36]}}, "undoped_seebeck_coefficient_microvolt_per_K": {"900 K": 84}, "undoped_seebeck_coefficient_with_scattering_by_density_of_states_microvolt_per_K": {"900 K": 906}, "undoped_seebeck_coefficient_by_axis_microvolt_per_K": {"a": {"900 K": 285}, "c": {"900 K": -578}}, "undoped_conductivity_over_relaxation_time_1e18_per_ohm_m_s": {"900 K": 4.4e-05}, "undoped_conductivity_over_relaxation_time_by_axis_1e18_per_ohm_m_s": {"a": {"900 K": 5.1e-05}, "c": {"900 K": 3.1e-05}}, "undoped_carriers_of_each_sign_per_cm3": {"900 K": 510000000000000.0}, "fermi_level_above_the_conduction_band_bottom_eV": {"300 K": [-0.11, -0.05, 0.02, 0.17], "600 K": [-0.27, -0.15, -0.03, 0.16], "900 K": [-0.46, -0.28, -0.1, 0.13]}, "conductivity_mass_in_electron_masses": {"300 K": [0.62, 0.62, 0.63, 0.74], "600 K": [0.68, 0.68, 0.69, 0.77], "900 K": [0.74, 0.74, 0.75, 0.82]}, "seebeck_mass_in_electron_masses": {"300 K": [1.8, 1.8, 1.9, 2.0], "600 K": [2.0, 2.0, 2.0, 2.1], "900 K": [2.0, 2.0, 2.0, 2.0]}, "highest_power_factor_over_relaxation_time_1e10_W_per_m_K2_s": {"300 K": 18, "600 K": 47, "900 K": 76}, "doping_at_that_power_factor_per_cm3": {"300 K": 3e+20, "600 K": 6e+20, "900 K": 9e+20}, "seebeck_coefficient_at_that_power_factor_microvolt_per_K": {"300 K": -125, "600 K": -141, "900 K": -157}, "gap_of_these_bands_eV": 1.95}, "structure": {"origin_choice": 2, "cell": {"a": 4.249, "c": 14.137}, "sites": [["Au", "4c", 0, 0, 0.5], ["I", "4e", 0.25, 0.25, 0.1528]], "relaxed_in": "r²SCAN+rVV10", "starting_structure": "a measured one from the Crystallography Open Database"}, "ground_state": {"method": "r²SCAN+rVV10", "program": "dft", "energy_above_hull_meV_per_atom": 4, "magnetic_order": "none"}, "notes_on_the_results": {"notes": ["The bands are r²SCAN's, corrected by a fit to HSE06's own levels at 36 k-points. Near the edges the fit misses a point that is left out of it by about 7 meV, on average.", "The bands have a gap of 1.95 eV, against a gap of 1.40 eV in r²SCAN with spin–orbit coupling.", "The sums count the calculated bands' states within 1.2 eV of the band edges, with BoltzTraP2's limit on the Fermi function's argument (fd._FD_XMAX) set to 60. For the second set, our script finds the mean squared velocity at each energy in bins of 0.005 meV, on up to eight randomly shifted k-meshes.", "BoltzTraP2 interpolated the bands from 790 k-points that symmetry leaves distinct, and misses further points near the edges by about 3 meV. The crystal's lattice planes lie up to 14.1 Å apart, so each k-point near a band edge was put on a line of 16 across the zone, at right angles to those planes. As a check, the sums were repeated with lines of half as many, and with a Fourier series that is smoother from one line to the next, each time with other random shifts. That changes the given tables of Seebeck coefficients and conductivities by 1% or less, with a coefficient's size taken as at least 86 μV/K and at most 500.", "The undoped values hang on the gap, and the coefficient above all on the assumption that electrons and holes have the same relaxation time. At 900 K they hold only for a perfect crystal, since a real one's defects can outnumber so few carriers. At 300 and 600 K so few carriers cross the gap that they aren't given."]}, "run_times": {"this_property": ["r²SCAN single point, 2 runs (8 atoms): 6 s (32 k-points) and 11 s (144 k-points) on 4 vCPUs (AMD EPYC).", "r²SCAN single point with band energies, 3 runs (8 atoms, 32 k-points): from 8 s (bands at 7 k-points) to 12 s (bands at 42 k-points) on 4 vCPUs (AMD EPYC), summing to 30 s.", "r²SCAN+SOC single point with band energies, 5 runs (8 atoms, 32 k-points): from 11 s (bands at 26 k-points) to 40 s (bands at 91 k-points) on 16 vCPUs, summing to 1.8 min.", "r²SCAN+SOC single point with band energies, 5 runs (8 atoms, 32 k-points): from 15 s (bands at 1 k-point) to 22 s (bands at 7 k-points) on 4 vCPUs (AMD EPYC), summing to 93 s.", "Gaussian-process model of a hybrid's correction to the bands, 3 runs: 1 s each on 4 vCPUs (Intel Xeon), summing to 3 s.", "HSE06+SOC single point with band energies, 2 runs (8 atoms, 16 k-points, light settings): 80 s (bands at 12 k-points) and 92 s (bands at 18 k-points) on 16 vCPUs (AMD EPYC).", "r²SCAN+SOC single point with band energies, 6 runs (8 atoms, 32 k-points): from 28 s to 30 s (both of those: bands at 90 k-points) on 16 vCPUs (Intel Xeon), summing to 2.9 min.", "BoltzTraP2, band interpolation and Boltzmann transport, 3 runs (8 atoms, 10 bands): from 17 s (429 irreducible k-points) to 24 s (790 irreducible k-points) on 4 vCPUs (AMD EPYC), summing to 62 s.", "Together these used 2.3 vCPU-hours."]}}